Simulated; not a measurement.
{"formula": "La2Ru3Ga9", "space_group": "Cmcm", "property": "electric field gradients and quadrupole couplings", "method": {"name": "r²SCAN", "program": "dft", "known_error": "In our tests on 74 crystals, 83 quadrupole couplings of various elements lay typically 10% from the measured ones, and within 25% four times in five, though small ones can be far off."}, "notes": ["The gradients are for atoms at rest. Vzz is the tensor's principal value of largest size. A coupling is the size of eQVzz/h, for the isotope's tabulated quadrupole moment Q (Stone, IAEA, INDC(NDS)-0833, 2021). A site's number counts its element's sites in the structure's order."], "caution": "Some of these results are doubtful; see the notes after them.", "structure": {"cell": {"a": 12.914, "b": 7.657, "c": 9.948}, "sites": [["La", "8g", 0.1622, 0.1627, 0.25], ["Ru", "4a", 0, 0, 0], ["Ru", "8e", 0.3245, 0, 0], ["Ga", "4c", 0, 0.86, 0.25], ["Ga", "8f", 0, 0.3425, 0.0546], ["Ga", "8g", 0.104, 0.5565, 0.25], ["Ga", "16h", 0.1614, 0.1772, 0.5703]], "relaxed_in": "r²SCAN", "starting_structure": "a calculated one from the Materials Project"}, "values": {"sites": {"La": {"Vzz_1e21_V_per_m2": -3.22, "asymmetry": 0.49, "isotope": "139La", "quadrupole_coupling_size_MHz": 16.1, "highest_NQR_line_MHz": 3.36}, "Ru1": {"Vzz_1e21_V_per_m2": 1.29, "asymmetry": 0.93, "isotope": "101Ru", "quadrupole_coupling_size_MHz": 14.4, "highest_NQR_line_MHz": 3.85}, "Ru2": {"Vzz_1e21_V_per_m2": -2.36, "asymmetry": 0.33, "isotope": "101Ru", "quadrupole_coupling_size_MHz": 26.3, "highest_NQR_line_MHz": 7.71}, "Ga1": {"Vzz_1e21_V_per_m2": 4.98, "asymmetry": 0.46, "Vzz_axis": "along a", "isotope": "69Ga", "quadrupole_coupling_size_MHz": 20.6, "highest_NQR_line_MHz": 10.7}, "Ga2": {"Vzz_1e21_V_per_m2": 11.7, "asymmetry": 0.12, "Vzz_axis": "at 82° to its shortest bond (to Ru)", "isotope": "69Ga", "quadrupole_coupling_size_MHz": 48.2, "highest_NQR_line_MHz": 24.2}, "Ga3": {"Vzz_1e21_V_per_m2": 5.3, "asymmetry": 0.34, "Vzz_axis": "at 58° to its shortest bond (to Ga)", "isotope": "69Ga", "quadrupole_coupling_size_MHz": 21.9, "highest_NQR_line_MHz": 11.2}, "Ga4": {"Vzz_1e21_V_per_m2": 7.56, "asymmetry": 0.52, "Vzz_axis": "at 81° to its shortest bond (to Ru)", "isotope": "69Ga", "quadrupole_coupling_size_MHz": 31.3, "highest_NQR_line_MHz": 16.3}}}, "ground_state": {"method": "r²SCAN", "program": "dft", "energy_above_hull_meV_per_atom": 26, "magnetic_order": "none"}, "notes_on_the_results": {"notes": ["By Löwdin's projections, Ga2's p orbital along the axis of Vzz holds 0.53 electrons, and the two across it 0.75 each on average; Ga3's p orbital along the axis of Vzz holds 0.64 electrons, and the two across it 0.72 each on average; Ga4's p orbital along the axis of Vzz holds 0.61 electrons, and the two across it 0.73 each on average. These counts move charge from anions to cations, so they compare only between sites with like neighbours, and to about 0.03 electron. In our tests such counts followed large changes of a gradient, but not always those of about 10%.", "At La, Ru1 and Ru2, a coarser mesh of k-points may change the gradient by up to a quarter, or by 0.04 × 10²¹ V/m² where it is small.", "Where the asymmetry is near 1, Vzz's sign and axis say little."]}, "run_times": {"this_property": ["r²SCAN single point with electric field gradients, 2 runs (28 atoms): 33 s (128 k-points) and 53 s (240 k-points) on 16 vCPUs (Intel Xeon).", "r²SCAN single point (28 atoms, 180 k-points): 73 s on 16 vCPUs (Intel Xeon).", "Together these used 42 vCPU-minutes."]}}